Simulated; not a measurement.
{"formula": "Ba2Pt6SiAs", "space_group": "R-3m", "property": "orbital make-up of the electronic states", "method": {"name": "r²SCAN, with Löwdin's projections of the states", "program": "our DFT code", "known_error": "In our tests on 61 crystals, our DFT code and VASP agreed within 0.05 eV on a centre and 1 point on a share nine times in ten, but another choice of orbitals often changes a share by 10 to 60% of itself, and typically moves a centre by 0.1 eV, or by 0.3 for an early metal's d and 0.7 for a metal's p."}, "notes": ["Our DFT code projects the states on free atoms' orbitals, made orthogonal by Löwdin's method, and our own script averages over energy, so counts and shares are approximate.", "A shell's centre is the mean energy of the middle 80% of its filled states, over all its element's atoms, and its marks are the means around their 10% and 90% points. Its count includes its share of the bonds, so a formally empty shell has one too.", "Energies are from the Fermi level, and states are counted down to −12 eV, or −17 for Ba 5p, Si 3p, As 4s and As 4p. A shell may have gaps between its marks, so its centre is a mean and needn't be a level. Weight in a distant band can pull a mark far out, and the centre too.", "Densities of states are of both spins, and are converged to about 5%, except beside narrow peaks and in dips. Those at the Fermi level are averaged over about 0.1 eV, so beside a steep edge they take in its tail.", "The rest of the states lies in shells that aren't named, such as most elements' outer s, or in no orbital, as between the atoms. Most metals' empty p shells aren't projected on, so their neighbours' counts and shares take in part of that weight.", "The empty d shell of Ba is projected on for the shares, and not for the counts.", "The d shell of Ba is wide enough to take in part of the neighbours' states, so its weight at the Fermi level can be too high.", "These states are calculated without spin–orbit coupling, which would split Ba 5p and Pt 5d."], "values": {"filled_shells": {"Ba 5p": {"electrons_per_atom": 6.0, "centre_eV": -13.48, "lower_mark_eV": -13.8, "upper_mark_eV": -12.7}, "Pt 5d": {"electrons_per_atom": 9.1, "centre_eV": -3.28, "lower_mark_eV": -5.4, "upper_mark_eV": -1.6}, "Si 3p": {"electrons_per_atom": 2.9, "centre_eV": -4.47, "lower_mark_eV": -7.5, "upper_mark_eV": -1.3}, "As 4s": {"electrons_per_atom": 1.5, "centre_eV": -12.9, "lower_mark_eV": -13.9, "upper_mark_eV": -7.7}, "As 4p": {"electrons_per_atom": 3.8, "centre_eV": -4.98, "lower_mark_eV": -7.6, "upper_mark_eV": -1.2}}, "states_at_the_fermi_level_per_eV_per_atom": 0.38, "mean_states_per_eV_per_atom_in_ranges_from_the_fermi_level": {"−1.5 to 0 eV": 0.37, "−0.3 to 0 eV": 0.28, "0 to 0.3 eV": 0.39, "0 to 1.5 eV": 0.41}, "shares_at_the_fermi_level_percent": {"Pt 5d": 42, "Ba 5d": 15, "Si 3p": 10, "As 4p": 4, "As 4s": 2, "the rest": 27}, "states_at_the_fermi_level_per_eV_per_atom_of_its_element": {"Ba 5d": 0.28, "Pt 5d": 0.27, "Si 3p": 0.39, "As 4s": 0.084, "As 4p": 0.15}}, "structure": {"cell": {"a": 6.709, "c": 16.377}, "sites": [["Ba", "6c", 0, 0, 0.2888], ["Pt", "18h", 0.135, 0.865, 0.1137], ["Si", "3a", 0, 0, 0], ["As", "3b", 0, 0, 0.5]], "relaxed_in": "r²SCAN", "starting_structure": "a calculated one from the Alexandria database"}, "ground_state": {"method": "r²SCAN", "program": "our DFT code", "energy_above_hull_meV_per_atom": 47, "magnetic_order": "none"}, "notes_on_the_results": {"notes": ["Within 1.5 eV of the Fermi level the density of states, per eV and atom and averaged over about 0.1 eV, is highest (0.94) at the lower end of that range. Within 1.5 eV of the Fermi level it is lowest (0.22) at −0.25 eV."]}, "run_times": {"this_property": ["Our DFT code, r²SCAN single point with density of states, 2 runs (10 atoms, 7×7×7 k-mesh, 12×12×12 k-mesh for the density of states): 21 to 25 s each on 16 vCPUs (AMD EPYC).", "Of these, the runs added for the analysis of the shells (methods run: r²SCAN) used 6.7 vCPU-minutes.", "Of these, the runs added for the analysis of the Fermi level (methods run: r²SCAN) used 5.6 vCPU-minutes.", "A calculation may also rest on runs that weren't added for it."]}}